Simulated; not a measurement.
{"formula": "Ca2ScSbO6", "space_group": "P2_1/c", "property": "point defect", "of": {"defect": "F on O's site", "site": ["O", "4e", 0.1615, 0.0329, 0.2574]}, "method": {"name": "HSE06 supercell at one k-point, with the atoms held where r²SCAN left them after a search in PBEsol, and corrected for its size", "program": "VASP 6.6.1, with our DFT code for the band gap and the permittivities, and pydefect 0.10.1 for the correction", "known_error": "Twenty donors' levels were 0.13 eV from measured ones on average, but the eight deeper than 0.1 eV were 0.3 off and the worst 1.2."}, "notes": ["VASP then ran HSE06 on three of the defect's structures and on the perfect cell, with the atoms held. Those are the states that were stable in r²SCAN or might become so, and the hybrid hasn't tested any other charge. The valence-band top is the perfect cell's highest level, moved by r²SCAN's step from its k-point to the true top, and the gap of 5.8 eV is HSE06's by our DFT code. These values leave out spin–orbit coupling, which hardly changes the ground state's gap.", "Only the nearest neighbours are listed, so longer bonds may be left out.", "The remaining notes are on the crystal's structure and ground state.", "The gap in r²SCAN is typically 20 to 30% too narrow, by our tests."], "caution": "Some of these results are doubtful; see the notes after them.", "structure": {"cell": {"a": 5.49, "b": 5.643, "c": 9.582, "beta": 124.96}, "sites": [["Ca", "4e", 0.2624, 0.05, 0.7497], ["Sc", "2a", 0, 0, 0], ["Sb", "2d", 0.5, 0, 0.5], ["O", "4e", 0.1615, 0.0329, 0.2574], ["O", "4e", 0.2583, 0.6974, 0.049], ["O", "4e", 0.3582, 0.211, 0.0519]], "relaxed_in": "r²SCAN", "starting_structure": "a calculated one from the Materials Project"}, "values": {"host_band_gap_eV": 5.78, "stable_charges": [1, -1], "transition_levels": [{"charges": "+1/-1", "above_valence_band_eV": 4.36, "below_conduction_band_eV": 1.42}]}, "ground_state": {"method": "r²SCAN", "program": "our DFT code", "energy_above_hull_meV_per_atom": 0, "magnetic_order": "none"}, "notes_on_the_results": {"notes": ["Charges from +1 to −1 were calculated, in a supercell of 80 atoms whose images lie 11.0 Å apart. There, at one mean-value k-point, away from Γ, VASP relaxed 13 defect structures with PBEsol, and then, with r²SCAN, the best at each charge that the defect held. A relaxation stops, often at its first step in the second functional, once it is predicted to gain under 4 meV more in the first or 8 meV in the second, and that gain is counted. One that runs out of steps may have up to 50 meV left. The size correction (after Kumagai and Oba) uses a static permittivity of 16 to 21 by axis. Of three sites it is on the one that is lowest at a charge of +1, by 0.00 and 0.06 eV in PBEsol. Its other charges were started only there, and on another site its levels may differ.", "As the Fermi level rises through the gap, the defect's charge goes from +1 to −1. (+1/−1) lies 4.36 eV above the valence-band top and 1.42 eV below the conduction-band bottom. It takes more than one electron at once (negative U), and there the charge 0 lies 0.32 eV higher.", "Counting from the valence-band top, the study from r²SCAN's energies, in the same gap, has (+1/−1) at 4.32 eV.", "At a charge of +1, it has 1 Sb at 2.17 Å, 1 Sc at 2.21 Å and 2 Ca at 2.38 to 2.50 Å, where O had 1 Sb at 1.99 Å, 1 Sc at 2.10 Å and 2 Ca at 2.34 to 2.43 Å. At a charge of −1, it has 1 Sc at 2.03 Å and 2 Ca at 2.20 to 2.35 Å, where O had 1 Sb at 1.99 Å, 1 Sc at 2.10 Å and 2 Ca at 2.34 to 2.43 Å (of which 1 Sb is now 2.61 Å away), and lies 0.7 Å off the site.", "HSE06 often makes so wide a gap too narrow, by a few tenths of an eV or, in the widest, by over 2 eV, so levels may lie further from one edge or both than is given, and one just inside the true gap may be missed."]}, "run_times": {"this_property": ["Our DFT code, r²SCAN single point (20 atoms, 36 k-points): 13 s on 4 vCPUs (AMD EPYC).", "Our DFT code, HSE06 single point with band energies (20 atoms, 24 k-points, bands at 1 k-point): 56 s on 16 vCPUs (AMD EPYC).", "Our DFT code, r²SCAN single point with band energies (20 atoms, 72 k-points, bands at 4 k-points): 20 s on 4 vCPUs (AMD EPYC).", "Our DFT code, r²SCAN DFPT Γ-point phonons, permittivity and Born charges with their ground state (20 atoms, 36 k-points, further k-points of its own for the field's response): 42 s on 16 vCPUs (AMD EPYC).", "pydefect, finite-size charge corrections, 14 runs: 2 to 4 s each on 4 vCPUs, summing to 37 s.", "Its runs, timed or not, include those on the perfect crystal, and the semilocal search for the defect's structures."]}}